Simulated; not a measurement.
{"formula": "CdTe", "space_group": "P6_3mc", "property": "effective masses", "method": {"name": "r²SCAN+rVV10 without spin–orbit coupling or phonons, as the bare bands' conductivity masses, averaged over each edge's carriers at 300 K", "program": "The DFT code and BoltzTraP2 26.3.1", "known_error": "In our tests against HSE06 with spin–orbit coupling, r²SCAN's mean masses were 8% off for the electrons of 12 semiconductors and 13% off for the holes of nine, which were mostly too light."}, "notes": ["A carrier's mass is the harmonic mean over directions.", "The distance to the next band is the least at one k-point, among the states within 0.1 eV of the edge.", "Spin–orbit coupling on its heavy atoms can change the masses markedly.", "Spin–orbit coupling splits a degenerate valence top, and can make the holes' density-of-states mass lighter.", "The remaining notes are on the crystal's structure and ground state.", "The gap in r²SCAN+rVV10 is typically 20 to 30% too narrow, by our tests.", "With spin–orbit coupling a gap in r²SCAN+rVV10 is usually too narrow, so it needn't be nearer the real one than the gap without."], "values": {"electron_mass_mₑ": 0.1, "electron_masses_by_direction_mₑ": {"in the ab plane": 0.11, "along c": 0.094}, "electron_density_of_states_mass_mₑ": 0.097, "effective_density_of_conduction_states_at_300_K_per_cm3": 7.6e+17, "conduction_bottom_at": "Γ", "distance_to_the_next_conduction_band_eV": 0.7, "hole_mass_mₑ": 0.85, "hole_masses_by_direction_mₑ": {"in the ab plane": 0.76, "along c": 1.1}, "hole_density_of_states_mass_mₑ": 1.3, "effective_density_of_valence_states_at_300_K_per_cm3": 3.8e+19, "valence_top_at": "Γ", "distance_to_the_next_valence_band_eV": 0.0}, "measured": ["Measured on CdTe (zincblende, F-43m): electron mass 0.096 m_e (298 K).", "Measured on CdTe (phase not stated): electron mass 0.096 m_e (at Γ).", "Measured on CdTe (F-43m): electron mass 0.11 m_e (298 K).", "Measured on CdTe (F-43m): electron mass 0.11 m_e (density-of-states).", "Measured on CdTe (F-43m): hole mass 0.72 m_e.", "Measured on CdTe (F-43m): hole mass 0.63 m_e.", "Measured on CdTe (zincblende, F-43m): hole mass 0.66 m_e (77 K).", "Measured on CdTe (zincblende, F-43m): hole mass 0.75 m_e.", "Measured on CdTe (zincblende, F-43m): hole mass 0.75 m_e (300 K)."], "structure": {"cell": {"a": 4.605, "c": 7.55}, "sites": [["Cd", "2b", "1/3", "2/3", 0], ["Te", "2b", "1/3", "2/3", 0.3742]], "relaxed_in": "r²SCAN+rVV10", "starting_structure": "a calculated one from the Materials Project"}, "ground_state": {"method": "r²SCAN+rVV10", "program": "dft", "energy_above_hull_meV_per_atom": 0, "magnetic_order": "none"}, "notes_on_the_results": {"notes": ["Two bands meet at the valence top."]}, "run_times": {"this_property": ["r²SCAN+rVV10 single point with band energies, 4 runs (4 atoms, 75 k-points): from 10 s (bands at 48 k-points) to 31 s (bands at 64 k-points) on 4 vCPUs, summing to 68 s.", "r²SCAN+rVV10 single point with band energies, 2 runs (4 atoms, 75 k-points, bands at 320 k-points): 10 to 11 s each on 16 vCPUs (AMD EPYC).", "BoltzTraP2, band interpolation and Boltzmann transport (4 atoms, 5 bands, 162 irreducible k-points): 18 s on 4 vCPUs (AMD EPYC).", "Together these used 11 vCPU-minutes."]}}